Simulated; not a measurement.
{"material": "amorphous SiO₂/largely crystalline HfO₂ with an oxide layer of 75% Nb and 25% Th", "family": "dipole layers between amorphous silica and largely crystalline hafnia", "design": {"dopant": "Nb", "codopant": "Th", "share": 25}, "added_cations_1e14_per_cm2": {"Nb": 5.44, "Th": 1.81}, "method": "Learned potentials made this structure. NEP89 quenched the two films, and PET-MAD relaxed them, and then, with every mass set to 25 u, melted the middle of the stack at 5000 K, held it at 3200 K for 4.5 ps, cooled it to 1400 K in 9 ps and then to 100 K, and relaxed it. r²SCAN at 500 eV (PAW, Γ point, dipole correction) then relaxed it for up to 12 steps, towards 0.12 eV/Å. Atoms tagged 0 stayed where the potentials put them, and those tagged 2 moved as one body. The undoped stacks' and crystalline oxides' values were calculated beforehand in the DFT code, with the same PAW files. A threshold shift is the vacuum step of a blank, which is the same stack with a layer of HfO₂, less this stack's.", "check_against_measurements": "This method missed its check: for six elements, differences between mean shifts were 0.32 V off, where 0.25 was allowed and predicting no change gives 0.44. That supports a large change's direction, and not its size. The other quantities are unchecked. No measured shift was compared for Nb. No measured shift was compared for Th.", "limits": "There is no silicon channel, gate metal or fixed charge, and the layer was put at the interface by hand. The potentials have no explicit long-range electrostatics. PET-MAD's energies favour large dipoles more than r²SCAN's do, so it probably exaggerates differences between layers. The slab's free faces can set its gap. The melt's height is fixed by an assumed volume for each oxide, which the added thickness mostly repeats.", "note": "This is one small glass. Its step scatters from glass to glass by 0.6 to 1.2 V, depending on the layer, so only the mean of many is a prediction. A state's shares are as the DFT code divides it among the atoms, and another division would give other shares.", "zero_of_the_shifts": "The blank only adds HfO₂ to HfO₂, which should shift nothing, yet its vacuum step lies 0.26 ± 0.05 V from that of the stack with no layer, for an unknown cause. So the zero of these shifts is unsure by about that much, and those from the blank were mostly more negative than the measured ones. This layer's mean shift is negative from the blank and positive from the stack with no layer, so the calculation doesn't show which way it moves a threshold.", "threshold_shift_of_all_cells_V": {"mean": -0.131, "standard_error": 0.058, "cells": 126, "mean_from_the_stack_with_no_layer": 0.15}, "r2SCAN": {"vacuum_step_hafnia_less_silica_eV": -0.562, "slab_gap_eV": 3.141, "highest_filled_state_shares": {"O": 0.95, "Si": 0.0, "Hf": 0.05, "Th": 0.0, "Nb": 0.0}, "lowest_empty_state_shares": {"O": 0.3, "Si": 0.01, "Hf": 0.01, "Th": 0.01, "Nb": 0.67}, "threshold_shift_V": -1.056, "largest_force_left_eV_per_angstrom": 0.068, "dopants": {"Nb": {"effective_coordination_number": 4.66, "oxygen_bond_angstrom": 1.932, "share_of_its_oxygens_on_Si": 0.32, "share_of_its_oxygens_on_Hf": 0.57}, "Th": {"effective_coordination_number": 5.6, "oxygen_bond_angstrom": 2.34, "share_of_its_oxygens_on_Si": 0.47, "share_of_its_oxygens_on_Hf": 0.47}}, "Si_O_Si_bridges": 42, "oxygens_on_one_Si": 12, "O_O_bonds": 0}, "structure_from_the_learned_potentials": {"cell_angstrom": [10.5, 10.5, 30.0], "elements": "O O O O O O Si Si O Si Si O Si Si O O O Si O O O O O Si O Si O O O O O O Si O O Si Si Si O Si O O O O Si O O O Si O O Si Si Si O Si O O O Si O Si O O O Si O O O Si O O O Hf O Hf O O Hf O O O O O Hf Hf O O O O O O Hf O Hf O O O O Hf O O O O O O Hf Hf Hf Hf O O Hf O O O Hf Hf O O O Hf O O O Hf Hf Hf O Hf O O O Hf Hf O O Hf O O O O O Hf Th O Nb Nb O Nb O O O O O O O O Nb O Nb O O Th O O O O O Nb O", "tags": "010010110101110000001111100001100101110110010101000011100010001111111111211221122212122212112112111122211112121122222122212122222121121112112111111111111111111111111111111", "positions_angstrom": [[6.141, 8.973, 7.522], [1.623, 2.817, 13.649], [9.391, 1.949, 9.282], [10.166, 5.298, 6.476], [0.639, 7.662, 10.118], [6.963, 2.756, 8.634], [8.342, 3.206, 9.38], [9.423, 9.712, 15.061], [1.742, 6.793, 5.704], [4.723, 8.79, 10.636], [8.683, 5.002, 7.082], [8.738, 8.202, 10.955], [1.371, 3.393, 15.198], [3.288, 10.318, 12.868], [5.403, 3.307, 6.677], [3.148, 7.397, 7.881], [1.824, 9.548, 8.205], [3.17, 6.574, 6.476], [3.683, 3.306, 8.654], [4.172, 9.455, 9.271], [6.232, 9.312, 10.92], [9.968, 0.263, 16.217], [9.347, 5.743, 11.205], [3.627, 3.266, 10.318], [4.682, 7.216, 10.374], [0.199, 6.823, 6.226], [8.494, 9.266, 6.798], [4.538, 7.1, 5.748], [6.724, 8.22, 5.227], [4.777, 2.277, 10.976], [5.209, 3.326, 13.467], [7.877, 6.436, 6.861], [0.592, 8.653, 8.792], [2.167, 2.948, 11.008], [10.077, 9.801, 9.275], [9.027, 0.408, 9.73], [10.025, 7.23, 11.255], [7.641, 9.123, 11.68], [7.638, 0.006, 9.036], [7.947, 5.005, 11.579], [2.197, 5.753, 13.603], [3.407, 5.007, 6.728], [8.854, 4.558, 8.655], [0.148, 7.304, 12.734], [5.357, 8.448, 6.165], [7.566, 4.901, 13.134], [4.016, 9.436, 6.507], [7.015, 1.74, 12.682], [8.147, 7.855, 6.016], [7.968, 3.675, 6.396], [6.979, 1.038, 6.689], [7.304, 10.127, 7.51], [5.393, 1.997, 12.459], [5.237, 5.749, 10.147], [8.498, 0.2, 11.354], [4.506, 4.257, 7.643], [0.11, 7.644, 7.628], [5.345, 5.358, 8.557], [6.619, 1.852, 15.712], [3.329, 9.028, 7.955], [9.567, 7.525, 5.248], [6.842, 2.643, 7.024], [8.102, 3.499, 10.94], [10.253, 1.855, 12.013], [3.745, 9.14, 11.865], [8.834, 1.357, 12.782], [4.125, 4.742, 10.834], [8.442, 0.609, 18.275], [6.714, 5.683, 10.766], [1.363, 2.098, 12.205], [2.787, 9.853, 14.302], [2.083, 0.652, 12.155], [10.411, 3.608, 24.772], [8.984, 5.067, 16.798], [10.394, 0.211, 21.138], [10.409, 10.298, 23.246], [5.16, 9.18, 22.959], [3.639, 4.639, 21.147], [4.549, 8.435, 17.475], [5.159, 6.458, 22.76], [5.16, 3.928, 22.95], [6.908, 3.609, 24.769], [1.154, 2.158, 16.243], [8.659, 9.183, 22.953], [5.134, 9.924, 20.292], [6.909, 5.047, 23.24], [10.412, 6.414, 24.711], [10.407, 1.165, 24.723], [2.049, 2.784, 20.127], [1.659, 9.178, 22.954], [7.883, 4.481, 18.497], [9.727, 2.406, 19.52], [1.659, 7.706, 24.343], [3.358, 0.052, 21.098], [6.536, 5.978, 19.13], [8.66, 3.933, 22.957], [4.495, 2.806, 17.136], [10.478, 5.531, 17.982], [5.397, 8.204, 15.684], [8.114, 7.853, 21.084], [5.167, 1.207, 22.762], [8.66, 6.461, 22.757], [3.406, 8.854, 24.773], [7.002, 10.162, 21.186], [7.621, 6.949, 17.566], [10.256, 8.341, 17.766], [5.369, 3.241, 20.693], [1.66, 2.459, 24.348], [8.68, 4.116, 20.314], [5.159, 7.707, 24.346], [4.915, 6.413, 17.893], [9.2, 6.486, 15.224], [10.412, 5.045, 23.24], [3.41, 6.412, 24.715], [1.664, 6.456, 22.757], [10.408, 8.856, 24.77], [3.409, 10.292, 23.245], [5.576, 1.159, 17.395], [6.909, 6.415, 24.714], [6.91, 8.856, 24.772], [8.661, 1.213, 22.762], [1.662, 0.962, 20.468], [1.661, 3.926, 22.953], [6.228, 9.661, 18.165], [3.411, 3.606, 24.77], [3.41, 5.044, 23.24], [8.659, 7.711, 24.342], [5.161, 2.461, 24.344], [3.412, 1.164, 24.714], [8.582, 0.763, 20.396], [1.656, 1.206, 22.765], [8.54, 6.268, 20.09], [5.246, 4.261, 19.014], [6.91, 10.299, 23.247], [1.878, 4.785, 20.264], [8.822, 9.128, 19.792], [4.087, 8.657, 19.398], [8.66, 2.46, 24.349], [2.547, 4.889, 18.253], [7.263, 4.601, 15.669], [6.914, 1.166, 24.722], [7.368, 2.461, 20.664], [9.248, 3.062, 16.863], [8.232, 8.87, 17.823], [1.857, 10.236, 16.215], [0.202, 4.546, 15.177], [3.872, 5.047, 13.907], [1.084, 7.086, 17.994], [10.483, 4.676, 21.094], [4.074, 4.605, 17.277], [1.574, 6.813, 19.734], [6.346, 7.686, 20.303], [1.095, 0.659, 18.482], [1.536, 6.678, 16.02], [4.588, 0.776, 13.097], [9.108, 0.055, 13.725], [2.822, 4.06, 15.554], [8.142, 9.035, 15.775], [10.024, 1.648, 17.671], [6.735, 4.809, 21.043], [7.139, 3.174, 14.492], [5.222, 1.376, 19.469], [4.758, 5.432, 15.557], [6.766, 7.012, 14.668], [7.361, 8.559, 13.132], [2.515, 8.432, 17.366], [8.822, 2.552, 13.983], [0.217, 8.736, 14.936], [4.095, 0.024, 16.878], [0.48, 6.587, 14.537], [4.969, 6.297, 13.219]]}, "structure_after_r2SCAN": {"cell_angstrom": [10.5, 10.5, 30.0], "elements": "O O O O O O Si Si O Si Si O Si Si O O O Si O O O O O Si O Si O O O O O O Si O O Si Si Si O Si O O O O Si O O O Si O O Si Si Si O Si O O O Si O Si O O O Si O O O Si O O O Hf O Hf O O Hf O O O O O Hf Hf O O O O O O Hf O Hf O O O O Hf O O O O O O Hf Hf Hf Hf O O Hf O O O Hf Hf O O O Hf O O O Hf Hf Hf O Hf O O O Hf Hf O O Hf O O O O O Hf Th O Nb Nb O Nb O O O O O O O O Nb O Nb O O Th O O O O O Nb O", "tags": "010010110101110000001111100001100101110110010101000011100010001111111111211221122212122212112112111122211112121122222122212122222121121112112111111111111111111111111111111", "positions_angstrom": [[6.141, 8.973, 7.522], [1.788, 2.937, 13.579], [9.391, 1.949, 9.282], [10.166, 5.298, 6.476], [0.717, 7.667, 10.079], [6.963, 2.756, 8.634], [8.348, 3.205, 9.375], [9.816, 9.908, 14.966], [1.742, 6.793, 5.704], [4.789, 8.811, 10.625], [8.683, 5.002, 7.082], [8.784, 8.199, 10.909], [1.728, 3.584, 15.1], [3.485, 10.395, 12.899], [5.403, 3.307, 6.677], [3.148, 7.397, 7.881], [1.824, 9.548, 8.205], [3.17, 6.574, 6.476], [3.683, 3.306, 8.654], [4.172, 9.455, 9.271], [6.312, 9.291, 10.897], [10.471, 0.463, 16.048], [9.442, 5.762, 11.088], [3.747, 3.273, 10.316], [4.708, 7.238, 10.358], [0.199, 6.823, 6.226], [8.494, 9.266, 6.798], [4.538, 7.1, 5.748], [6.724, 8.22, 5.227], [4.964, 2.342, 10.936], [5.456, 3.458, 13.389], [7.877, 6.436, 6.861], [0.592, 8.653, 8.792], [2.305, 2.908, 10.972], [10.077, 9.801, 9.275], [9.039, 0.414, 9.711], [10.088, 7.25, 11.189], [7.739, 9.176, 11.644], [7.638, 0.006, 9.036], [8.034, 5.079, 11.504], [2.501, 5.966, 13.467], [3.407, 5.007, 6.728], [8.854, 4.558, 8.655], [0.261, 7.339, 12.627], [5.357, 8.448, 6.165], [7.726, 5.047, 13.073], [4.016, 9.436, 6.507], [7.21, 1.807, 12.656], [8.147, 7.855, 6.016], [7.968, 3.675, 6.396], [6.979, 1.038, 6.689], [7.304, 10.127, 7.51], [5.597, 2.097, 12.428], [5.291, 5.783, 10.138], [8.577, 0.228, 11.323], [4.506, 4.257, 7.643], [0.11, 7.644, 7.628], [5.345, 5.358, 8.557], [6.914, 2.051, 15.643], [3.329, 9.028, 7.955], [9.567, 7.525, 5.248], [6.842, 2.643, 7.024], [8.129, 3.543, 10.927], [10.399, 1.927, 11.916], [3.864, 9.214, 11.87], [8.992, 1.481, 12.733], [4.217, 4.76, 10.855], [9.023, 0.793, 18.167], [6.792, 5.743, 10.697], [1.499, 2.133, 12.196], [3.147, 9.888, 14.36], [2.198, 0.68, 12.276], [11.09, 3.898, 24.618], [9.442, 5.213, 16.639], [11.055, 0.501, 20.996], [11.089, 10.588, 23.092], [5.839, 9.47, 22.805], [4.295, 4.883, 21.004], [5.035, 8.608, 17.507], [5.838, 6.748, 22.606], [5.84, 4.218, 22.796], [7.587, 3.899, 24.615], [1.57, 2.408, 16.223], [9.339, 9.473, 22.8], [5.798, 10.1, 20.187], [7.589, 5.337, 23.086], [11.091, 6.704, 24.558], [11.087, 1.455, 24.569], [2.637, 3.023, 19.936], [2.338, 9.468, 22.801], [8.428, 4.704, 18.387], [10.315, 2.686, 19.322], [2.338, 7.996, 24.189], [4.025, 0.336, 20.959], [7.118, 6.204, 19.022], [9.34, 4.223, 22.803], [4.842, 2.994, 17.103], [10.94, 5.632, 17.862], [5.805, 8.476, 15.681], [8.788, 8.107, 20.943], [5.846, 1.497, 22.608], [9.339, 6.751, 22.603], [4.086, 9.144, 24.62], [7.675, 10.428, 21.042], [8.118, 7.171, 17.444], [10.795, 8.535, 17.577], [6.037, 3.451, 20.572], [2.339, 2.749, 24.194], [9.318, 4.391, 20.164], [5.838, 7.997, 24.192], [5.48, 6.606, 17.81], [9.527, 6.655, 15.116], [11.091, 5.335, 23.086], [4.089, 6.702, 24.561], [2.343, 6.745, 22.603], [11.087, 9.146, 24.616], [4.089, 10.582, 23.091], [5.96, 1.352, 17.341], [7.588, 6.705, 24.56], [7.589, 9.146, 24.618], [9.34, 1.503, 22.608], [2.318, 1.187, 20.294], [2.341, 4.216, 22.799], [6.728, 9.909, 18.133], [4.09, 3.896, 24.616], [4.09, 5.334, 23.086], [9.338, 8.001, 24.188], [5.84, 2.751, 24.19], [4.091, 1.454, 24.561], [9.236, 1.026, 20.251], [2.335, 1.496, 22.611], [9.177, 6.527, 19.934], [5.844, 4.454, 18.872], [7.589, 10.588, 23.093], [2.508, 5.002, 20.186], [9.51, 9.368, 19.672], [4.661, 8.798, 19.445], [9.339, 2.75, 24.195], [3.058, 5.204, 18.134], [7.62, 4.769, 15.633], [7.593, 1.456, 24.568], [8.017, 2.725, 20.54], [9.597, 3.194, 16.669], [8.753, 9.079, 17.758], [2.25, 10.251, 16.296], [0.562, 4.739, 15.109], [4.163, 5.249, 13.809], [1.54, 7.181, 17.907], [11.115, 4.91, 20.972], [4.598, 4.814, 17.215], [2.024, 6.992, 19.655], [7.023, 7.982, 20.133], [1.627, 0.821, 18.363], [1.901, 6.896, 15.884], [4.767, 0.891, 13.053], [9.37, 0.213, 13.66], [3.196, 4.236, 15.379], [8.566, 9.258, 15.748], [10.527, 1.906, 17.508], [7.377, 5.073, 20.9], [7.384, 3.385, 14.421], [5.826, 1.635, 19.392], [5.137, 5.605, 15.475], [7.096, 7.189, 14.707], [7.564, 8.736, 13.141], [3.043, 8.447, 17.371], [9.036, 2.734, 13.866], [0.551, 8.878, 14.742], [4.459, 0.183, 16.979], [0.81, 6.812, 14.431], [5.269, 6.513, 13.185]]}, "run_times": ["melt and quench of 2 cells with the learned potential PET-MAD, 64 runs (171 atoms): 2,318 to 5,538 s each on 4 vCPUs (AMD EPYC, Intel Xeon).", "r²SCAN relaxation, 128 runs (171 atoms): 137 to 704 s each on 16 vCPUs (AMD EPYC, Intel Xeon).", "HSE06 single point, 4 runs (171 atoms): 494 to 1,164 s each on 16 vCPUs (AMD EPYC, Intel Xeon)."]}